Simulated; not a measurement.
{"formula": "Ni2RhZn", "space_group": "Cmmm", "property": "plasma frequency and Fermi velocity", "method": {"name": "r²SCAN", "program": "The DFT code and BoltzTraP2 26.3.1", "known_error": "In our tests on 28 metals, its plasma frequencies missed the measured ones by 13% in the median and were mostly too high, most of all in the magnets Fe and FeSn, at 1.7 and 2.6 times the measured."}, "notes": ["BoltzTraP2 interpolated the bands from 4928 irreducible k-points. The sums over the Fermi surface are at 300 K, without spin–orbit coupling. The plasma frequency is Drude's, unscreened. All electrons are taken to have one mean free path λ, which isn't calculated. Correlations that make electrons heavier are left out.", "These are the figures of the magnetic order that is given, and can change much with that order."], "caution": "The crystal's structure or ground state is in some doubt; see the notes after the results.", "structure": {"cell": {"a": 5.118, "b": 7.182, "c": 2.599}, "sites": [["Ni", "4e", 0.25, 0.25, 0], ["Rh", "2c", 0.5, 0, 0.5], ["Zn", "2d", 0, 0, 0.5]], "relaxed_in": "r²SCAN", "starting_structure": "a calculated one from the Alexandria database"}, "values": {"plasma_frequency_eV": 5.9, "rms_fermi_velocity_1e5_m_per_s": 4.29, "resistivity_times_mean_free_path_1e-16_ohm_m2": 6.45, "lowest_plasma_frequency_eV": 5.16, "highest_plasma_frequency_eV": 6.66, "resistivity_times_mean_free_path_along_best_axis_1e-16_ohm_m2": 5.2, "resistivity_times_mean_free_path_along_worst_axis_1e-16_ohm_m2": 8.42, "spin_polarisation_of_current_percent": 1}, "ground_state": {"method": "r²SCAN", "program": "dft", "energy_above_hull_meV_per_atom": 98, "magnetic_order": "ferromagnetic", "kind_of_order_is_decided_in_this_method": false}, "notes_on_the_results": {"notes": ["The plasma frequency is 6.66 eV along c, 5.77 along a and 5.16 along b, with a root mean square of 5.90.", "The resistivity times λ is 5.20 × 10⁻¹⁶ Ω m² along c, 6.49 along a and 8.42 along b, with a harmonic mean of 6.45.", "The mean plasma frequency is 4.18 eV for the majority spin and 4.15 eV for the minority spin, which add in squares. In these sums the two spins have 0.32 and 0.54 states per eV and atom, with root-mean-square velocities of 5.01 and 3.80 × 10⁵ m/s. With one relaxation time, the current's spin polarisation is 1%, in favour of the majority spin.", "The remaining notes are on the crystal's structure and ground state.", "The magnetic order is undecided, since the lowest states are too close to rank with confidence. DFT often gives a metal weak moments that the real one lacks, so this one's may not be real."]}, "run_times": {"this_property": ["r²SCAN single point with band energies, 12 runs (4 atoms, 4,732 k-points, spin-polarised): from 14 s (bands at 860 k-points) to 45 s (bands at 985 k-points) on 16 vCPUs (AMD EPYC), summing to 4.9 min.", "BoltzTraP2, band interpolation and Boltzmann transport, 3 runs (4 atoms, 13 bands): from 23 s (250 irreducible k-points) to 42 s (1,720 irreducible k-points) on 4 vCPUs (AMD EPYC), summing to 89 s.", "BoltzTraP2, band interpolation and Boltzmann transport (4 atoms, 13 bands, 4,928 irreducible k-points): 2.5 min on 32 vCPUs (AMD EPYC).", "Together these used 2.8 vCPU-hours."]}}